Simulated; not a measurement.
{"formula": "ZrMo2O8", "space_group": "Pmn2_1", "property": "core-level binding energy in X-ray photoemission", "of": {"line": "Mo 3d5/2"}, "method": {"name": "HSE06 without the valence electrons' spin–orbit coupling, with a core electron taken out of one atom in a supercell of 44 atoms, and the valence electrons relaxed (ΔSCF)", "program": "dft", "known_error": "In our tests without moments, this calculation in HSE06 put 15 measured lines of elements past Ti too low by 0.4 to 2.8 eV, so only differences between one element's crystals should be set against measurements."}, "notes": ["The hole leaves the supercell charged. The DFT code adds 0.65 eV for its periodic images, with the electrons' permittivity of 3.3 to 3.6 that it gives in r²SCAN.", "Counted from the valence band's top, an energy tells as much of that top as of the atom's charge, and a spectrum that is counted from the Fermi level would lie higher.", "The sites of Mo are numbered as the structure lists them, and a value without a site is the mean over its atoms.", "The energies are the calculation's own, with no measured line to set their scale. In the supercell, the DFT code's search for a lower state of the electrons was off. Satellites, vibrations and surfaces are left out.", "The remaining notes are on the crystal's structure and ground state.", "A real form can lie above another if it is made at high pressure or temperature. DFT can also misrank two forms, as r²SCAN puts rutile above anatase, and hcp Co above bcc.", "In a wide-gap oxide of Ti, V, Nb, Ta, Mo or W, the gap in r²SCAN is typically 0 to 15% below the measured edge of absorption, by our tests."], "caution": "The crystal's structure or ground state is in some doubt; see the notes after the results.", "structure": {"cell": {"a": 5.908, "b": 7.342, "c": 9.194}, "sites": [["Zr", "2a", 0, 0.2389, 0], ["Mo", "2a", 0, 0.078, 0.4012], ["Mo", "2a", 0, 0.5459, 0.676], ["O", "2a", 0, 0.1268, 0.2119], ["O", "2a", 0, 0.2756, 0.4991], ["O", "2a", 0, 0.3494, 0.7951], ["O", "2a", 0, 0.7238, 0.7929], ["O", "4b", 0.2433, 0.9453, 0.447], ["O", "4b", 0.2455, 0.4196, 0.0725]], "relaxed_in": "r²SCAN", "starting_structure": "a calculated one from the Materials Project"}, "values": {"binding_energy_from_the_valence_band_top_eV": 228.2, "binding_energy_from_the_valence_band_top_by_site_eV": {"Mo1": 228.19, "Mo2": 228.21}, "counted_from": "the valence band's top"}, "ground_state": {"method": "r²SCAN", "program": "dft", "energy_above_hull_meV_per_atom": 8, "magnetic_order": "none"}, "notes_on_the_results": {"notes": ["The same calculation in plain r²SCAN gives a mean of 230.01 eV. Part of that difference is the core's own, and alike in all of the element's crystals.", "The remaining notes are on the crystal's structure and ground state.", "The crystal lies 8 meV per atom above another structure of this formula, a measured one (COD 1540280) in space group C2/c."]}, "run_times": {"this_property": ["HSE06 single point (22 atoms, 18 k-points): 28 s on 16 vCPUs (AMD EPYC).", "r²SCAN DFPT permittivity and Born charges with their ground state (22 atoms, 24 k-points, further k-points of its own for the field's response): 10 s on 16 vCPUs (AMD EPYC).", "pydefect, image-charge correction: 1 s on 4 vCPUs (AMD EPYC).", "HSE06 ΔSCF core-level binding energy from a ground state and a spin-polarised core-hole run, 2 runs (44 atoms, 9 k-points): 15 to 17 min each on 16 vCPUs (AMD EPYC).", "r²SCAN single point (22 atoms, 18 k-points): 19 s on 4 vCPUs (Intel Xeon).", "r²SCAN ΔSCF core-level binding energy from a ground state and a spin-polarised core-hole run, 2 runs (44 atoms, 9 k-points): 46 to 57 s each on 16 vCPUs.", "Together these used 9.4 vCPU-hours."]}}